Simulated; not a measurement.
{"formula": "Ba2NiTeO6", "space_group": "R-3m", "property": "surface energy and band edges", "of": {"face": "(0 1 -1 2)", "termination": "Ba, with O at 0.20 Å beneath it as cut"}, "method": {"name": "r²SCAN+U (U = 2.4 eV on Ni) on a slab", "program": "dft", "known_error": "Magnets with a gap are untested, and on ten faces of other crystals ionisation energies were on average 0.8 eV too low in r²SCAN and 0.4 eV off in HSE06, and up to 1.7 and 1.1 too low. No slab in those tests had a U."}, "notes": ["The slab was started in the crystal's magnetic order, and no other was tried at the face.", "The band edges are the crystal's own, and leave out the face's states in the gap.", "The moments are sizes, for each element's outermost atoms, however deep those lie. Each is within a sphere whose radius is about 0.4 of its atom's shortest bond, so a change in that bond at the face changes the value by that alone.", "The cut breaks 27.2 Ba–O (2.85 to 3.10 Å) and 3.4 Ni–O (2.03 Å) bonds per nm², for the two new faces together.", "With a U, the d or f electrons at a face may have several states, and no other was sought.", "The slab is bare and stoichiometric. A learned potential (PET-OMat) chose its cut and starting positions, from which r²SCAN+U relaxed it, with its middle held. A reconstruction may have been missed.", "The values leave out spin–orbit coupling.", "The remaining notes are on the crystal's structure and ground state.", "In our tests on oxides of divalent Mn or Ni, the gap in r²SCAN with a U was mostly too narrow, by up to 1.8 eV.", "r²SCAN+U can choose the wrong magnetic order, or give one to a crystal that really has none."], "structure": {"cell": {"a": 5.815, "c": 28.67}, "sites": [["Ba", "6c", 0, 0, 0.126], ["Ba", "6c", 0, 0, 0.2841], ["Ni", "6c", 0, 0, 0.4062], ["Te", "3a", 0, 0, 0], ["Te", "3b", 0, 0, 0.5], ["O", "18h", 0.1524, 0.8476, 0.4591], ["O", "18h", 0.1557, 0.8443, 0.0391]], "relaxed_in": "r²SCAN+U (U = 2.4 eV on Ni)", "starting_structure": "a measured one from the Crystallography Open Database", "slab": {"atoms": 200, "thickness_A": 23.8, "surface_cell": {"a": 10.13, "b": 11.63, "gamma": 90.0}}}, "values": {"surface_energy_J_per_m2": 0.83, "ionisation_energy_eV": 4.66, "electron_affinity_eV": 1.35, "gap_at_face_eV": 3.15, "empty_surface_states_below_conduction_bottom_eV": 0.16, "tensile_surface_stress_averaged_over_directions_N_per_m": 0.5, "outer_atoms_move_out_from_slab_middle_A": {"Ba": -0.34}, "moment_within_spheres_of_topmost_atoms_μB": {"Ni": 1.64}, "their_moment_within_spheres_in_the_crystal_μB": {"Ni": 1.68}}, "ground_state": {"method": "r²SCAN+U", "program": "dft", "energy_above_hull_meV_per_atom": 0, "magnetic_order": "antiferromagnetic"}, "notes_on_the_results": {"notes": ["A calculation of the band edges in HSE06 failed."]}, "run_times": {"this_property": ["The learned potential PET-OMat, first guess at the structure, which DFT may not use (40 atoms): 9 s on 4 vCPUs (Intel Xeon).", "The learned potential PET-OMat, screening and relaxations of candidate slabs, 8 runs: from 9 s (at most 96 atoms) to 21 min (at most 200 atoms, 8 faces) on 16 vCPUs, summing to 37 min.", "r²SCAN+U relaxation in a fixed cell, 7 runs (spin-polarised, cell with vacuum): from 4.9 min (120 atoms, 4 k-points, 7 steps) to 20 min (200 atoms, 4 k-points, 8 steps) on 16 vCPUs (AMD EPYC), summing to 58 min.", "r²SCAN+U relaxation in a fixed cell (200 atoms, 4 k-points, spin-polarised, cell with vacuum, 8 steps): 8.1 min on 32 vCPUs (AMD EPYC).", "r²SCAN+U single point, 21 runs (spin-polarised): from 25 s (40 atoms, 24 k-points) to 13 min (120 atoms, 8 k-points, cell with vacuum) on 16 vCPUs (AMD EPYC), summing to 82 min.", "r²SCAN+U single point, 4 runs (spin-polarised, cell with vacuum): from 6.1 min (240 atoms, 4 k-points) to 91 min (120 atoms, 50 k-points) on 32 vCPUs, summing to 2.5 h.", "r²SCAN+U single point with band energies, 4 runs (spin-polarised): from 17 s (40 atoms, 12 k-points, bands at 1 k-point) to 21 min (200 atoms, 4 k-points, bands at 14 k-points, cell with vacuum) on 16 vCPUs, summing to 60 min.", "r²SCAN+U single point with band energies (240 atoms, 4 k-points, bands at 10 k-points, spin-polarised, cell with vacuum): 11 min on 32 vCPUs (AMD EPYC).", "HSE06 single point with band energies (40 atoms, 12 k-points, bands at 2 k-points, spin-polarised): 64 s on 32 vCPUs (AMD EPYC).", "HSE06 single point, out of memory, 2 runs (spin-polarised, cell with vacuum): 30 s (160 atoms, 2 k-points) and 1.9 min (120 atoms, 4 k-points) on 16 vCPUs (AMD EPYC).", "HSE06 single point, 2 runs (120 atoms, 2 k-points, spin-polarised, cell with vacuum): 5.0 to 6.7 h each on 32 vCPUs (Intel Xeon).", "Together these used 525 vCPU-hours.", "These runs were for 7 cuts of its faces together."]}}